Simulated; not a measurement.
{"formula": "In2TeSe2", "space_group": "I4_1md", "property": "point defect", "of": {"defect": "N on Se's site"}, "method": {"name": "HSE06 supercell at one k-point, with the atoms held where r²SCAN+rVV10 left them after a search in PBEsol, and corrected for its size", "program": "VASP 6.6.1, with our DFT code for the band gap and the permittivities, and pydefect 0.10.1 for the correction", "known_error": "Only two deep acceptors' levels were checked, which were 0.06 and 0.13 eV deeper than measured."}, "notes": ["Charges from +1 to −1 were calculated, in a supercell of 50 atoms whose images lie 11.4 Å apart. There, at one mean-value k-point, away from Γ, VASP relaxed eight defect structures with PBEsol, and then, with r²SCAN+rVV10, the best at each charge that the defect held. A relaxation stops, often at its first step in the second functional, once it is predicted to gain under 4 meV more in the first or 8 meV in the second, and that gain is counted. One that runs out of steps may have up to 50 meV left. The size correction (after Kumagai and Oba) uses a static permittivity of 7.5 to 9.4 by axis.", "Only the nearest neighbours are listed, so longer bonds may be left out.", "The remaining notes are on the crystal's structure and ground state.", "The gap in r²SCAN+rVV10 is typically 20 to 30% too narrow, by our tests.", "With spin–orbit coupling a gap in r²SCAN+rVV10 is usually too narrow, so it needn't be nearer the real one than the gap without."], "caution": "Some of these results are doubtful; see the notes after them.", "values": {"host_band_gap_eV": 2.2, "stable_charges": [0, -1], "transition_levels": [{"charges": "0/-1", "above_valence_band_eV": 0.92, "below_conduction_band_eV": 1.28}]}, "structure": {"cell": {"a": 7.698, "c": 11.441}, "sites": [["In", "8b", 0, 0.2301, 0], ["Te", "4a", 0, 0, 0.5944], ["Se", "8b", 0, 0.2458, 0.2265]], "relaxed_in": "r²SCAN+rVV10", "starting_structure": "a calculated one, made by putting other elements into a structure from the Materials Project or the Crystallography Open Database and relaxing it with the learned potential PET-OMat"}, "ground_state": {"method": "r²SCAN+rVV10", "program": "our DFT code", "energy_above_hull_meV_per_atom": 9, "magnetic_order": "none"}, "notes_on_the_results": {"notes": ["VASP then ran HSE06 on three of the defect's structures and on the perfect cell, with the atoms held. Those are the states that were stable in r²SCAN or might become so, and the hybrid hasn't tested any other charge. The valence-band top is the perfect cell's highest level, moved by r²SCAN's step from its k-point to the true top, and the gap of 2.2 eV is HSE06's by our DFT code. These values leave out spin–orbit coupling, which narrows the ground state's gap by 0.16 eV.", "As the Fermi level rises through the gap, the defect's charge goes from 0 to −1. (0/−1) lies 0.92 eV above the valence-band top and 1.28 eV below the conduction-band bottom. No positive state was found to be stable in the gap.", "Counting from the valence-band top, the study from r²SCAN+rVV10's energies, in the same gap, has (0/−1) at 0.86 eV.", "At a charge of −1, it has 3 In at 2.08 to 2.13 Å, where Se had 3 In at 2.59 to 2.65 Å, and lies 0.6 Å off the site. At a charge of 0, with one unpaired electron and 74% of the atoms' spin on one N, it has 3 In at 2.14 to 2.18 Å, where Se had 3 In at 2.59 to 2.65 Å, and lies 0.9 Å off the site.", "At a charge of +1 at least one starting structure didn't settle, or rearranged the whole cell, and is left out."]}, "run_times": {"this_property": ["Our DFT code, r²SCAN single point, 2 runs (10 atoms): 5 s (3×3×3 k-mesh) and 22 s (5×5×5 k-mesh) on 4 vCPUs.", "Our DFT code, r²SCAN single point with band energies (10 atoms, 3×3×3 k-mesh, bands at 42 k-points): 10 s on 16 vCPUs (Intel Xeon).", "Our DFT code, r²SCAN single point with band energies, 2 runs (10 atoms): 6 s (3×3×3 k-mesh, bands at 3 k-points) and 13 s (75 k-points, bands at 4 k-points) on 4 vCPUs.", "Our DFT code, HSE06 single point with band energies (10 atoms, 3×3×3 k-mesh, bands at 1 k-point): 40 s on 16 vCPUs (Intel Xeon).", "Our DFT code, r²SCAN DFPT Γ-point phonons, permittivity and Born charges with their ground state (10 atoms, 75 k-points, further k-points of its own for the field's response): 46 s on 16 vCPUs (AMD EPYC).", "pydefect, finite-size charge corrections, 10 runs: 2 to 3 s each on 4 vCPUs, summing to 25 s.", "Its runs, timed or not, include those on the perfect crystal, and the semilocal search for the defect's structures."]}}